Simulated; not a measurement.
{"formula": "Pd9Ag2Au", "space_group": "P4/mmm", "property": "plasma frequency and Fermi velocity", "method": {"name": "r²SCAN", "program": "The DFT code and BoltzTraP2 26.3.1", "known_error": "In our tests on 28 metals, its plasma frequencies missed the measured ones by 13% in the median and were mostly too high, most of all in the magnets Fe and FeSn, at 1.7 and 2.6 times the measured."}, "notes": ["BoltzTraP2 interpolated the bands from 13311 irreducible k-points. The sums over the Fermi surface are at 300 K, without spin–orbit coupling. The plasma frequency is Drude's, unscreened. All electrons are taken to have one mean free path λ, which isn't calculated. Correlations that make electrons heavier are left out.", "These are the figures of the magnetic order that is given, and can change much with that order.", "The remaining notes are on the crystal's structure and ground state.", "r²SCAN can give a metal moments that are too large, or that the real one lacks, and can choose the wrong order."], "structure": {"cell": {"a": 3.96, "c": 11.855}, "sites": [["Pd", "1a", 0, 0, 0], ["Pd", "2e", 0, 0.5, 0.5], ["Pd", "2g", 0, 0, 0.3338], ["Pd", "4i", 0, 0.5, 0.1674], ["Ag", "2h", 0.5, 0.5, 0.3338], ["Au", "1c", 0.5, 0.5, 0]], "relaxed_in": "r²SCAN", "starting_structure": "a calculated one from the Alexandria database"}, "values": {"plasma_frequency_eV": 5.87, "rms_fermi_velocity_1e5_m_per_s": 4.41, "resistivity_times_mean_free_path_1e-16_ohm_m2": 7.99, "lowest_plasma_frequency_eV": 5.81, "highest_plasma_frequency_eV": 5.9, "resistivity_times_mean_free_path_along_best_axis_1e-16_ohm_m2": 7.95, "resistivity_times_mean_free_path_along_worst_axis_1e-16_ohm_m2": 8.01, "spin_polarisation_of_current_percent": 6}, "ground_state": {"method": "r²SCAN", "program": "dft", "energy_above_hull_meV_per_atom": 10, "magnetic_order": "ferromagnetic", "kind_of_order_is_decided_in_this_method": false}, "notes_on_the_results": {"notes": ["The plasma frequency is 5.90 eV in the ab plane and 5.81 along c, with a root mean square of 5.87.", "The resistivity times λ is 8.01 × 10⁻¹⁶ Ω m² in the ab plane and 7.95 along c, with a harmonic mean of 7.99.", "The mean plasma frequency is 4.27 eV for the majority spin and 4.03 eV for the minority spin, which add in squares. In these sums the two spins have 0.45 and 0.60 states per eV and atom, with root-mean-square velocities of 4.89 and 4.01 × 10⁵ m/s. With one relaxation time, the current's spin polarisation is 6%, in favour of the majority spin."]}, "run_times": {"this_property": ["r²SCAN single point with band energies, 74 runs (12 atoms, 486 k-points, spin-polarised): from 22 s (bands at 56 k-points) to 97 s (bands at 333 k-points) on 16 vCPUs, summing to 59 min.", "BoltzTraP2, band interpolation and Boltzmann transport, 5 runs (12 atoms): from 21 s (27 bands, 56 irreducible k-points) to 63 s (28 bands, 1,800 irreducible k-points) on 4 vCPUs, summing to 3.1 min.", "BoltzTraP2, band interpolation and Boltzmann transport, 2 runs (12 atoms, 28 bands): 2.6 min (5,000 irreducible k-points) and 17 min (13,311 irreducible k-points) on 32 vCPUs.", "Together these used 26 vCPU-hours."]}}